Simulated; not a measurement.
{"formula": "Y5Mg4Zn", "space_group": "P4/mmm", "property": "electric field gradients and quadrupole couplings", "method": {"name": "r²SCAN", "program": "dft", "known_error": "In our tests on 74 crystals, none a known magnet or with a U, 83 quadrupole couplings lay typically 10% from the measured ones, but small ones can be far off, and in four salts with nearly degenerate d orbitals Fe's Mössbauer splittings were mostly 1.6 to 3 times too large."}, "notes": ["The gradients are for atoms at rest. Vzz is the tensor's principal value of largest size. A coupling is the size of eQVzz/h, for the isotope's tabulated quadrupole moment Q (Stone, IAEA, INDC(NDS)-0833, 2021). A site's number counts its element's sites in the structure's order.", "The gradients are those of the magnetic state, whose order, uneven filling of the orbitals or slight distortion can give a site a gradient or an asymmetry that the structure's symmetry forbids. Where it makes a site's atoms differ, the largest is given. An NQR line leaves out the hyperfine field of that order, which would split it."], "caution": "The crystal's structure or ground state is in some doubt; see the notes after the results.", "structure": {"cell": {"a": 3.724, "c": 19.22}, "sites": [["Y", "1a", 0, 0, 0], ["Y", "2g", 0, 0, 0.2061], ["Y", "2g", 0, 0, 0.4124], ["Mg", "2h", 0.5, 0.5, 0.1031], ["Mg", "2h", 0.5, 0.5, 0.3075], ["Zn", "1d", 0.5, 0.5, 0.5]], "relaxed_in": "r²SCAN", "starting_structure": "a calculated one from the Alexandria database"}, "values": {"sites": {"Y1": {"Vzz_1e21_V_per_m2": -1.32, "asymmetry": 0.0}, "Y2": {"Vzz_1e21_V_per_m2": -0.62, "asymmetry": 0.0}, "Y3": {"Vzz_1e21_V_per_m2": 1.33, "asymmetry": 0.0}, "Mg1": {"Vzz_1e21_V_per_m2": -0.09, "asymmetry": 0.0, "isotope": "25Mg", "quadrupole_coupling_size_MHz": 0.414, "highest_NQR_line_MHz": 0.124}, "Mg2": {"Vzz_1e21_V_per_m2": 0.09, "asymmetry": 0.0, "isotope": "25Mg", "quadrupole_coupling_size_MHz": 0.45, "highest_NQR_line_MHz": 0.135}, "Zn": {"Vzz_1e21_V_per_m2": -0.65, "asymmetry": 0.0, "Vzz_axis": "along c", "isotope": "67Zn", "quadrupole_coupling_size_MHz": 1.91, "highest_NQR_line_MHz": 0.572}}}, "ground_state": {"method": "r²SCAN", "program": "dft", "energy_above_hull_meV_per_atom": 5, "magnetic_order": "ferromagnetic", "kind_of_order_is_decided_in_this_method": false}, "notes_on_the_results": {"notes": ["At Y1, Y2, Y3, Mg1 and Mg2, a coarser mesh of k-points may change the gradient by up to a quarter, or by 0.04 × 10²¹ V/m² where it is small.", "The remaining notes are on the crystal's structure and ground state.", "The magnetic order is undecided, since a rougher run with opposed spins, which are slight within the atomic spheres, ended near or below parallel spins and wasn't followed up. DFT often gives a metal weak moments that the real one lacks, so this one's may not be real."]}, "run_times": {"this_property": ["r²SCAN single point with electric field gradients, 2 runs (10 atoms, spin-polarised): 60 s (864 k-points) and 88 s (1,452 k-points) on 16 vCPUs (AMD EPYC)."]}}